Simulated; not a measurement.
{"property": "capture of carriers at a defect's level", "host": "monoclinic HfO₂", "formula": "HfO2", "space_group": "P2_1/c", "defect": "Nb on a site of Hf next to Sc on a site of Hf", "symbol": "Nb_Hf–Sc_Hf", "level": "(-1/-2)", "series": ["Capture at the levels of Nb_Hf–Sc_Hf in monoclinic HfO₂", "Capture at the (-1/-2) level of Nb_Hf in monoclinic HfO₂, alone and with a neighbouring defect", "Capture at the (-1/-2) level of Sc_Hf in monoclinic HfO₂, alone and with a neighbouring defect"], "method": "Every value is calculated by DFT, and not measured, in our plane-wave PAW DFT code. Each is under its method's name: the screened hybrid HSE06; DD-r²SCAN, which is r²SCAN with a share of 1/ε∞ = 0.22 of unscreened exact exchange; the middle-range hybrid HISS; or plain r²SCAN, whose gap is too narrow. The cell has 144 sites, on r²SCAN's lattice, with one mean-value k-point and smooth cutoffs centred on 510 eV (HSE06 and HISS) and 540 eV (DD-r²SCAN and r²SCAN). Each charge's start came from a search of many sites, shapes and spins in r²SCAN and HSE06, on an earlier build. HSE06 relaxed those starts. To find two states that a downhill path joins, one charge's structure is then given the other charge and relaxed. Each method relaxed both states at those spins, and followed each along the line through the minima, with closed shells kept unpolarised. Lower electronic states were searched for at both minima's structures, and not at the other points. The points take a looser SCF tolerance than the default, which moved a test's energy by under 0.2 meV. Where the carrier leaves its orbital on the defect, the difference of the two curves is extended as a straight line. Levels have Kumagai and Oba's correction (Phys. Rev. B 89, 195205), and count from that method's own band edges. The ions beyond the cell are added, as a second vibration that a point charge displaces, to the relaxation energies, Huang–Rhys factors, light, barriers and cross-sections. Cross-sections follow Alkauskas, Yan and Van de Walle (Phys. Rev. B 90, 075202), on each method's anharmonic curves. All take HSE06's electron–phonon coupling with the bands within 26 meV of the edge, uncorrected for the cell's charge, and a point charge's Sommerfeld factor at HSE06's harmonic mean mass. That analysis is by our own code. There is no spin–orbit coupling, dispersion term, vibrational entropy or narrowing of the gap by vibrations.", "lab_check": {"result": "This kind missed most of the marks that were set before it was compared with measurements. Only its levels passed. The figures are HSE06's, mostly for Si, Ge and GaN, and no gate oxide or silicon nitride was checked.", "levels": "Passed in HSE06 and DD-r²SCAN, and missed in the other two. 55 of 57 were found, and missed by 0.13 eV on average (10% of the gap), and by up to 0.67. DD-r²SCAN's missed by 0.13, HISS's by 0.18 and r²SCAN's by 0.28. Differences within a host missed by 0.14 eV, which is 90% of their mean size, though those over 0.2 eV had the right sign in 93% of pairs. The only three in oxides (Ga₂O₃ and ZnO) were all about 0.4 eV too shallow (34 to 71% of their depth). HSE06's gaps of GaN and AlN are 8% too narrow, and the other hybrids' 5 to 16% too wide. Oxides' gaps may be further off.", "relaxation_energies": "Missed. 20 were too large by 0.17 eV on average (53% of the measured mean), as an offset and not a factor, and the other hybrids' were larger still. In GaN about 0.07 eV of that comes from how the measured ones are defined. Changes within a host were good to 28%, and those over 0.1 eV had the right sign in 96% of pairs. Ten phonon energies were 37% too low, largely as they leave out the ions beyond the cell.", "light": "Missed. All 16 energies were too low, by 0.45 eV on average (17%; DD-r²SCAN's missed by 12% and HISS's by 11%) and by up to 1.3 in ZnO, though changes over 0.2 eV within a host all had the right sign. Ten widths in GaN were within 11% on average, but their order was unreliable.", "cross_sections": "Missed badly. 30 of 44 got a value. The 16 that release under three times their relaxation energy were off by a median factor of 10, and by up to 10⁵. The other 14 were off by a median factor of about 6,000, and by up to 10¹⁰ or more, nearly all too low, as were all 7 at attractive centres.", "barriers": "Missed. The cross-sections' own had a value for only 11, which missed by 0.02 eV on average, or as much as their size. Of the 16 classical barriers on the curves, 8 were under 0.1 eV, and the rest were 0.12 to 2.3 eV. So a high barrier or a small cross-section here doesn't show that the real capture is slow."}, "known_error": "A random sample, of 69 levels of 25 defects, was repeated in HSE06 in a cell about twice as large, at one k-point. In gaps over 2 eV the levels moved by 0.3% of the gap on average, the relaxation energies by 1.5% of their mean and the barriers by 5% of theirs. In narrower gaps those were 1.3%, 7% and 27%, the last mostly in a few cases. Cross-sections typically moved under twofold, but at worst by over 10⁵ (in Ge). By the later, fuller set of those repeats, about one in nine distances between the minima, and one in seven Huang–Rhys factors, moved by 10% or more. Searching 26 crossings in all coordinates changed their barriers by about 20% of their mean, and lowered 5 by over 0.1 eV. In a small cell, VASP's HSE06 repeated 172 sums of the two relaxation energies to 0.3% of their mean in the wider gaps, and to 0.5% in the narrower. In one more it ended in another electronic state, and was 55% higher. A barrier that rests on an extended curve is rough. Searching 61 defects again, with three times the random moves, found a lower state at 7 of their 183 stable charges (4%).", "definitions": "Q is the mass-weighted distance along the straight line from the higher charge's minimum (x = 0) to the lower's (x = 1). A charge's relaxation energy is its energy at the other's structure above its own minimum. Its phonon energy is from the cell's curvature along Q about that minimum, and its Huang–Rhys factor counts the phonons in its relaxation. A barrier on the curves is the least classical energy at which the two states meet, with the carrier at its band's edge. Tunnelling or a crossing off the line can make a real activation energy far lower, and a repulsive centre's field adds to it. Marcus's is (released − λ)²/4λ, for the mean relaxation energy λ, where the two are within twofold. A capture is inverted if it releases more than the final charge's relaxation energy. Light's energies are vertical ones, between the level and that band's edge. They're given where they lie in the gap and both charges keep the carrier on the defect, and don't show that it glows. A width is at half height, for a Gaussian. It takes one vibration along the line for all those in the cell, and so is narrower than they would give wherever soft and stiff ones both take part. A cross-section is for direct capture by many phonons alone, into one final structure, and is the coefficient over √(3kT/m), with the density-of-states mass. It leaves out capture through excited or hydrogen-like states, other vibrations, Auger capture and light, so a real one can be far larger. The carrier is taken to be in its band, though many oxides trap holes by themselves. A host's atom between the sites, with an empty site beside it, has sometimes just swung aside by about 1 Å, with its bonds whole. A small v is a vacancy.", "notes_with_values_in_HSE06_unless_they_name_another_method": ["In this host HSE06 traps a hole with no defect, about 0.11 eV from its band's edge. So a defect binds one only by as much as its level is deeper than that.", "Some of these results are doubtful; see the notes after them."], "band_gap_eV": {"HSE06": 5.72, "DD-r²SCAN": 6.58, "HISS": 6.58, "r²SCAN": 4.59}, "level_above_valence_band_eV": {"HSE06": 4.81, "DD-r²SCAN": 5.15, "HISS": 5.34, "r²SCAN": 4.02}, "distance_between_the_minima_u½Å": {"HSE06": 1.6, "DD-r²SCAN": 1.61, "HISS": 1.56, "r²SCAN": 1.56}, "longest_move_of_an_atom_Å": {"HSE06": 0.12, "DD-r²SCAN": 0.12, "HISS": 0.11, "r²SCAN": 0.11}, "part_of_each_relaxation_energy_from_ions_beyond_the_cell_eV": 0.28, "states": [{"charge": -1, "net_spin_μB": 1, "structure_in_HSE06": "One Nb lies on a 7-fold site of Hf, with 7 O at 1.96 to 2.28 Å. One Sc lies on a 7-fold site of Hf, with 7 O at 2.05 to 2.31 Å. Those two atoms are 3.85 Å apart.", "relaxation_energy_eV": {"HSE06": 0.96, "DD-r²SCAN": 1.0, "HISS": 1.05, "r²SCAN": 0.85}, "phonon_energy_meV": {"HSE06": 48, "DD-r²SCAN": 50, "HISS": 53, "r²SCAN": 45}, "Huang_Rhys_factor": {"HSE06": 17.0, "DD-r²SCAN": 18.0, "HISS": 18.0, "r²SCAN": 16.0}}, {"charge": -2, "net_spin_μB": 2, "structure_in_HSE06": "One Nb lies on a 7-fold site of Hf, with 7 O at 2.10 to 2.28 Å. One Sc lies on a 7-fold site of Hf, with 7 O at 1.99 to 2.36 Å. Those two atoms are 3.89 Å apart.", "relaxation_energy_eV": {"HSE06": 0.93, "DD-r²SCAN": 1.0, "HISS": 1.05, "r²SCAN": 0.78}, "phonon_energy_meV": {"HSE06": 46, "DD-r²SCAN": 48, "HISS": 51, "r²SCAN": 43}, "Huang_Rhys_factor": {"HSE06": 17.0, "DD-r²SCAN": 18.0, "HISS": 19.0, "r²SCAN": 15.0}}], "electron_capture": {"reaction": "Nb_Hf–Sc_Hf(-1) + e⁻ → Nb_Hf–Sc_Hf(-2)", "centre": "repulsive", "energy_released_eV": {"HSE06": 0.91, "DD-r²SCAN": 1.43, "HISS": 1.24, "r²SCAN": 0.56}, "barrier_on_the_curves_eV": {"HSE06": 0.0, "DD-r²SCAN": 0.05, "HISS": 0.01, "r²SCAN": 0.02}, "Marcus's_barrier_eV": {"HSE06": 0.0, "DD-r²SCAN": 0.05, "HISS": 0.01, "r²SCAN": 0.02}, "emitted_light_eV": {"DD-r²SCAN": 0.43, "HISS": 0.19}, "absorbed_light_that_frees_the_carrier_eV": {"HSE06": 1.87, "DD-r²SCAN": 2.43, "HISS": 2.29, "r²SCAN": 1.42}, "direct_multiphonon_cross_section_at_300_K_cm²": {"HSE06": 3.8e-17, "DD-r²SCAN": 1.4e-17, "HISS": 3e-17, "r²SCAN": 2.2e-17}, "its_range_among_the_hybrids_in_decades": 0.4, "in_HSE06": {"coupling_eV_per_u½Å": 0.025, "coupling_taken_at": "Nb_Hf–Sc_Hf(-2)", "Sommerfeld_factor_at_300_K": 0.009, "coefficient_at_300_K_cm³_per_s": 3.6e-10, "cross_section_cm²": {"150 K": 1.1e-17, "450 K": 6.2e-17}, "its_activation_energy_near_300_K_eV": 0.04}}, "hole_capture": {"reaction": "Nb_Hf–Sc_Hf(-2) + h⁺ → Nb_Hf–Sc_Hf(-1)", "centre": "attractive", "energy_released_eV": {"HSE06": 4.81, "DD-r²SCAN": 5.15, "HISS": 5.34, "r²SCAN": 4.02}, "barrier_rests_on_an_extended_curve_in": "HSE06, DD-r²SCAN, HISS and r²SCAN", "barrier_on_the_curves_eV": {"HSE06": "over 2.5", "DD-r²SCAN": "over 2.5", "HISS": "over 2.5", "r²SCAN": "over 2.5"}, "Marcus's_barrier_eV": {"HSE06": "over 2.5", "DD-r²SCAN": "over 2.5", "HISS": "over 2.5", "r²SCAN": "over 2.5"}, "emitted_light_eV": {"HSE06": 3.85, "DD-r²SCAN": 4.15, "HISS": 4.29, "r²SCAN": 3.17}, "its_width_at_0_K_eV": {"HSE06": 0.55, "DD-r²SCAN": 0.56, "HISS": 0.58, "r²SCAN": 0.52}, "absorbed_light_that_frees_the_carrier_eV": {"DD-r²SCAN": 6.15, "HISS": 6.38}, "doubts_on_the_cross_section": "In HSE06 the capture releases over three times its relaxation energy, where one vibration gives far too little, and other routes usually take over. An attractive centre often captures much faster through its hydrogen-like states.", "direct_multiphonon_cross_section_at_300_K_cm²": {"HSE06": "under 1e-24", "DD-r²SCAN": "under 1e-24", "HISS": "under 1e-24", "r²SCAN": "under 1e-24"}, "in_HSE06": {"coupling_eV_per_u½Å": 0.037, "coupling_taken_at": "Nb_Hf–Sc_Hf(-1)", "Sommerfeld_factor_at_300_K": 30.0}}, "agreement_between_methods": {"the_level_lies": {"in the gap's upper half": "HSE06, DD-r²SCAN, HISS and r²SCAN"}, "the_lower_barrier_on_the_curves_is": {"the electron's": "HSE06, DD-r²SCAN, HISS and r²SCAN"}, "the_electron's_capture_is": {"not inverted": "HSE06 and r²SCAN", "inverted": "DD-r²SCAN and HISS"}, "the_hole's_capture_is": {"inverted": "HSE06, DD-r²SCAN, HISS and r²SCAN"}, "range_of_λ_among_the_hybrids_as_percent_of_its_mean": 11}, "atoms_in_HSE06": {"orbital_that_takes_the_carrier": "By Löwdin's projections at x = 0.5 and one k-point, which can make like atoms differ, it has 72% on Nb1 (mostly d) and 5% on O1 (mostly p), and 1% on the half of the atoms that is furthest from the defect.", "bonds_and_near_distances_that_change_most_Å_from_-1_to_-2": ["O1–Nb1 1.957 → 2.100", "O1–Sc1 2.089 → 1.989", "O6–Nb1 2.141 → 2.221", "Hf1–O1 2.105 → 2.025", "O2–Nb1 2.036 → 2.107", "Hf2–O6 2.231 → 2.171"], "columns": "atom | place at x = 0, in Å from the defect's middle | move to x = 1, in Å | moments at x = 0 and 1, in μB | Bader charges likewise", "nearest_atoms": ["Nb1 | -1.43 -1.27 0.23 | -0.06 -0.03 0.01 | 0.77 1.49 | 2.55 2.12", "Sc1 | 1.43 1.27 -0.23 | -0.03 -0.01 -0.01 | 0.01 0.02 | 2.18 2.16", "O1 | -0.33 0.17 -0.50 | 0.05 0.06 -0.03 | 0.02 0.06 | -1.30 -1.33", "O2 | 0.22 -2.43 0.51 | 0.06 0.02 0.00 | 0.02 0.03 | -1.33 -1.34", "O3 | 0.27 2.80 0.52 | 0.02 0.04 -0.01 | 0.00 0.00 | -1.36 -1.36", "O4 | -0.73 -0.67 2.09 | 0.02 0.03 0.03 | 0.01 0.03 | -1.33 -1.34", "O5 | 0.69 1.94 -2.12 | 0.01 0.02 -0.03 | 0.00 0.00 | -1.35 -1.36", "O6 | -3.00 -0.20 1.20 | -0.10 0.03 0.06 | 0.02 0.04 | -1.39 -1.40", "O7 | -2.06 -2.78 -1.19 | -0.05 -0.04 -0.06 | 0.03 0.04 | -1.39 -1.40", "O8 | 2.11 -0.21 1.21 | 0.02 0.01 0.01 | 0.00 0.00 | -1.41 -1.41", "O9 | 3.04 2.41 -1.22 | 0.01 0.01 -0.01 | 0.00 0.00 | -1.41 -1.42", "O10 | -2.60 -0.27 -1.41 | -0.05 0.01 -0.01 | 0.01 0.03 | -1.39 -1.41", "O11 | 2.56 -0.30 -1.43 | 0.01 0.00 -0.01 | 0.00 0.00 | -1.40 -1.41", "O12 | -2.53 -2.86 1.43 | -0.03 -0.04 0.00 | 0.01 0.03 | -1.40 -1.40", "Hf1 | -1.00 0.85 -2.38 | 0.03 -0.02 0.04 | 0.01 0.03 | 2.76 2.75", "Hf2 | -4.09 -1.74 2.39 | 0.00 0.01 0.00 | 0.01 0.02 | 2.77 2.77"]}, "curves_in_HSE06": {"columns": "x | Q in u½Å | the cell's energy in eV above its own minimum, of Nb_Hf–Sc_Hf(-1) | of Nb_Hf–Sc_Hf(-2). Brackets mark a point that the curve leaves out, as one charge's electrons are changing their state there or before it, and a dash one that wasn't obtained.", "points": ["-1.81 | -2.90 | 2.595 | –", "-1.35 | -2.15 | 1.410 | –", "-0.90 | -1.44 | 0.610 | (1.816)", "-0.45 | -0.71 | 0.147 | (1.292)", "0.00 | 0.00 | 0.000 | 0.647", "0.25 | 0.40 | 0.044 | 0.366", "0.50 | 0.80 | 0.173 | 0.163", "0.75 | 1.20 | 0.384 | 0.041", "1.00 | 1.60 | 0.672 | 0.000", "1.46 | 2.34 | 1.398 | 0.139", "1.96 | 3.13 | (2.445) | 0.598", "2.47 | 3.95 | – | 1.398", "3.01 | 4.81 | – | 2.600"]}, "host_crystal": {"primitive_cell_Å": ["5.1136 0.0000 -0.0068", "0.0000 5.1816 0.0000", "-0.8647 0.0000 5.2237"], "supercell_matrix": [[-1, 2, -1], [1, 2, 1], [2, -1, -1]], "nearest_image_Å": 12.4, "means_over_directions_in_r²SCAN": {"optical_permittivity": 4.55, "static_permittivity": 17.6, "mean_longitudinal_optical_phonon_meV": 83}, "masses_of_one_band_and_valley_in_HSE06": {"electron": {"density_of_states": 1.6, "harmonic_mean": 1.3}, "hole": {"density_of_states": 3.1, "harmonic_mean": 2.7}}}, "notes_on_the_results": {"notes_with_values_in_HSE06_unless_they_name_another_method": ["This Nb_Hf–Sc_Hf(-2) lies 0.06 eV above the lowest that was found at that charge. The level between the two charges' lowest states is at 4.75 eV from the valence band's edge.", "In the search for starts this pair at -2 lay above its separated parts at every Fermi level, so there it isn't bound, and would last only while they can't move.", "When the lowest Nb_Hf–Sc_Hf(-2) was given a hole, it relaxed to a state 0.06 eV above the lowest Nb_Hf–Sc_Hf(-1)."]}, "run_times": ["HSE06 relaxation and search for lower electronic states in our DFT code, 4 runs (144 atoms): 44 to 85 s each on one H100.", "HSE06 in our DFT code: both charges' relaxations, the points of both curves, and the searches for lower electronic states (144 atoms): 353 s on one H100.", "HSE06 relaxation of the perfect supercell, and band edges in the primitive cell, in our DFT code (144 atoms): 19 s on one H200.", "HSE06 electron–phonon couplings with the band edges in our DFT code (144 atoms): 227 s on one H100.", "DD-r²SCAN in our DFT code: both charges' relaxations, the points of both curves, and the searches for lower electronic states (144 atoms): 442 s on one H100.", "DD-r²SCAN relaxation of the perfect supercell, and band edges in the primitive cell, in our DFT code (144 atoms): 17 s on one H200.", "HISS in our DFT code: both charges' relaxations, the points of both curves, and the searches for lower electronic states (144 atoms): 456 s on one H100.", "HISS relaxation of the perfect supercell, and band edges in the primitive cell, in our DFT code (144 atoms): 49 s on one H200.", "r²SCAN in our DFT code: both charges' relaxations, the points of both curves, and the searches for lower electronic states (144 atoms): 1,811 s on 32 vCPUs (AMD EPYC 9755).", "r²SCAN relaxation of the perfect supercell, and band edges in the primitive cell, in our DFT code (144 atoms): 20 s on 32 vCPUs (AMD EPYC)."]}